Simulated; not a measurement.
{"material": "amorphous SiO₂/largely crystalline HfO₂ with an oxide layer of 50% Na and 50% Tc, at 10.9×10¹⁴ cations/cm²", "family": "thinner and thicker dipole layers between amorphous silica and largely crystalline hafnia", "design": {"dopant": "Na", "codopant": "Tc", "share": 50, "cations": 12}, "added_cations_1e14_per_cm2": {"Na": 5.44, "Tc": 5.44}, "method": "Learned potentials made this structure. NEP89 quenched the two films, and PET-MAD relaxed them, and then, with every mass set to 25 u, melted the middle of the stack at 5000 K, held it at 3200 K for 4.5 ps, cooled it to 1400 K in 9 ps and then to 100 K, and relaxed it. r²SCAN at 500 eV (PAW, Γ point, dipole correction) then relaxed it for up to 12 steps, towards 0.12 eV/Å. Atoms tagged 0 stayed where the potentials put them, and those tagged 2 moved as one body. The undoped stacks' and crystalline oxides' values were calculated beforehand in the DFT code, with the same PAW files. A threshold shift is the vacuum step of a blank, which is the same stack with a layer of HfO₂, less this stack's. In trials with Tc alone, at eight cations a cell, no chain of bonds joined the silica to the hafnia in 8 of 11 cells. The shift of such a cell is that of two separate faces with the oxide between them, and not of a bonded gate stack. The blank's layer has as many cations as this one. What HSE06 adds to the blank is taken from a blank with eight. No cell was tested for whether bonds still join the silica to the hafnia.", "check_against_measurements": "At this dose the method failed its check. With La, Al and Y, mean shifts from the blank were 0.37 V off, where predicting no shift gives 0.29, though the three came out in the measured order. From the stack with no layer, which wasn't the check's zero, they were 0.20 V off. The measured values were interpolated or scaled from other doses, and the other elements and quantities are unchecked at this one. No measured shift was compared for Na. No measured shift was compared for Tc.", "limits": "There is no silicon channel, gate metal or fixed charge, and the layer was put at the interface by hand. The potentials have no explicit long-range electrostatics. PET-MAD's energies favour large dipoles more than r²SCAN's do, so it probably exaggerates differences between layers. The slab's free faces can set its gap. The melt's height is fixed by an assumed volume for each oxide, which the added thickness mostly repeats.", "note": "This is one small glass. Its step scatters from glass to glass by 0.6 to 1.2 V, depending on the layer, so only the mean of many is a prediction. A state's shares are as the DFT code divides it among the atoms, and another division would give other shares.", "zero_of_the_shifts": "The blank only adds HfO₂ to HfO₂, which should shift nothing, yet its vacuum step lies 0.41 ± 0.05 V from that of the stack with no layer, for an unknown cause. So the zero of these shifts is unsure by about that much, and those from the blank were mostly more negative than the measured ones.", "r2SCAN": {"vacuum_step_hafnia_less_silica_eV": 0.15, "slab_gap_eV": 1.101, "highest_filled_state_shares": {"O": 0.92, "Si": 0.07, "Hf": 0.0, "Tc": 0.0, "Na": 0.01}, "lowest_empty_state_shares": {"O": 0.45, "Si": 0.01, "Hf": 0.01, "Tc": 0.52, "Na": 0.0}, "threshold_shift_V": -1.981, "largest_force_left_eV_per_angstrom": 0.094, "dopants": {"Na": {"effective_coordination_number": 4.54, "oxygen_bond_angstrom": 2.428, "share_of_its_oxygens_on_Si": 0.18, "share_of_its_oxygens_on_Hf": 0.61}, "Tc": {"effective_coordination_number": 3.92, "oxygen_bond_angstrom": 1.72, "share_of_its_oxygens_on_Si": 0.08, "share_of_its_oxygens_on_Hf": 0.36}}, "Si_O_Si_bridges": 47, "oxygens_on_one_Si": 3, "O_O_bonds": 0}, "structure_from_the_learned_potentials": {"cell_angstrom": [10.5, 10.5, 32.0], "elements": "O Si O Si O O O Si Si Si Si O O O O O O O Si O O O O O O O O Si Si O O O Si Si Si Si O O O O O Si O Si Si O O Si O O O Si Si Si O O Si O O O O O O O O O O Si Si O O Si O O O Hf Hf O O O O Hf Hf O O Hf O O O Hf Hf O Hf O O O O O O Hf Hf Hf O Hf Hf O O O O O O O O O Hf Hf Hf O O O O Hf Hf O O O Hf O O Hf O Hf Hf O Hf O O O O Hf O O O O O O Tc O O O O O O O O O Tc Tc O O Tc Na O O O O Na O O Na Tc O O O Tc Na Na O O Na", "tags": "000111001000100001110011001000101100001100001110000111111100111110111110122111221122221221111121112222111211111111122221222222111121212122122222111111111111111111111111111111111111", "positions_angstrom": [[5.39, 8.342, 5.732], [2.246, 3.444, 5.816], [2.34, 6.485, 7.8], [3.589, 8.966, 10.912], [9.094, 5.237, 10.522], [9.409, 9.487, 10.468], [1.194, 2.421, 5.099], [0.856, 8.887, 6.315], [7.816, 4.391, 10.009], [4.861, 2.137, 6.431], [2.404, 6.354, 6.171], [0.125, 1.775, 7.424], [6.974, 10.412, 10.104], [1.341, 10.381, 5.877], [5.27, 7.155, 8.048], [6.27, 3.005, 6.443], [5.158, 4.375, 8.291], [3.048, 3.922, 9.616], [1.993, 1.214, 10.995], [7.476, 8.851, 12.121], [3.773, 2.955, 5.524], [7.704, 4.504, 8.326], [9.426, 10.135, 13.141], [4.076, 4.676, 11.934], [3.962, 6.274, 5.802], [1.108, 8.76, 7.912], [2.495, 8.023, 9.998], [6.443, 4.4, 7.296], [5.823, 9.786, 6.346], [7.312, 9.922, 5.757], [7.007, 0.979, 12.406], [1.628, 7.661, 5.576], [5.531, 4.045, 11.512], [7.677, 2.4, 12.151], [0.986, 2.712, 8.404], [5.941, 8.342, 8.904], [6.418, 5.698, 6.303], [5.719, 9.681, 7.975], [2.956, 10.477, 10.671], [0.749, 0.861, 11.936], [4.353, 1.982, 7.982], [0.433, 1.247, 5.92], [5.031, 0.62, 5.872], [8.786, 10.09, 6.31], [10.16, 1.048, 13.101], [4.99, 8.43, 10.185], [4.976, 9.923, 12.044], [1.553, 7.498, 8.814], [9.752, 8.802, 6.047], [9.444, 0.815, 5.458], [1.853, 4.984, 5.481], [2.736, 4.038, 11.21], [0.16, 5.148, 10.118], [6.544, 10.108, 11.693], [9.14, 2.319, 12.863], [2.608, 2.53, 11.769], [9.141, 8.893, 12.066], [5.184, 2.824, 10.439], [0.121, 3.906, 9.051], [8.699, 10.322, 7.925], [7.568, 8.178, 9.014], [6.48, 5.071, 10.652], [6.518, 3.463, 12.672], [0.314, 6.573, 9.323], [1.498, 1.719, 9.544], [2.088, 3.343, 7.415], [1.33, 4.898, 11.241], [8.249, 9.691, 9.38], [4.395, 3.196, 9.064], [7.965, 2.875, 10.587], [4.692, 0.229, 18.518], [5.295, 6.881, 6.446], [2.12, 6.202, 20.572], [7.666, 0.537, 26.897], [7.338, 9.287, 25.084], [1.93, 5.868, 22.578], [9.403, 0.118, 20.103], [4.83, 6.531, 15.864], [10.107, 0.542, 26.846], [4.809, 9.293, 24.888], [5.031, 6.094, 20.608], [4.917, 9.247, 22.805], [0.976, 4.037, 25.373], [2.415, 4.035, 26.899], [4.856, 7.541, 26.846], [8.812, 5.787, 26.473], [0.184, 3.457, 20.68], [7.666, 4.037, 26.901], [2.089, 2.287, 25.085], [10.369, 2.314, 22.427], [3.818, 0.49, 20.51], [1.442, 1.787, 17.01], [3.765, 7.55, 20.223], [6.297, 0.369, 23.234], [2.416, 0.536, 26.899], [2.138, 6.17, 15.747], [1.339, 9.313, 17.366], [1.186, 7.702, 23.232], [7.338, 2.288, 25.086], [3.56, 5.786, 26.474], [3.561, 9.285, 26.473], [6.226, 4.038, 25.374], [0.748, 0.614, 23.267], [8.972, 5.354, 22.98], [1.332, 9.473, 22.133], [2.088, 9.287, 25.084], [3.564, 4.792, 22.522], [10.025, 9.182, 21.315], [8.621, 1.21, 21.685], [0.928, 4.035, 23.248], [7.309, 10.38, 19.665], [6.081, 3.912, 23.24], [8.682, 3.433, 22.807], [8.904, 4.985, 18.979], [6.81, 2.212, 22.34], [0.975, 0.537, 25.373], [8.812, 2.287, 26.474], [10.107, 4.042, 26.843], [10.061, 2.294, 24.889], [3.392, 6.763, 18.252], [7.667, 7.537, 26.898], [0.976, 7.537, 25.371], [8.811, 9.287, 26.473], [2.416, 7.535, 26.897], [10.06, 9.296, 24.887], [10.059, 5.796, 24.888], [5.383, 5.821, 22.54], [2.942, 2.03, 19.646], [9.256, 9.073, 18.546], [0.366, 5.364, 19.773], [2.088, 5.785, 25.084], [1.076, 2.35, 19.173], [6.225, 7.537, 25.373], [6.11, 4.999, 18.404], [6.225, 0.536, 25.372], [7.431, 5.933, 22.097], [7.338, 5.786, 25.087], [10.107, 7.542, 26.844], [3.677, 7.534, 22.343], [3.561, 2.286, 26.475], [4.811, 2.292, 24.89], [4.856, 4.041, 26.846], [4.857, 0.538, 26.845], [4.809, 5.795, 24.889], [7.03, 3.476, 20.573], [3.289, 0.005, 22.466], [3.521, 5.908, 16.701], [1.402, 4.223, 18.576], [6.092, 7.67, 23.309], [7.466, 2.71, 18.006], [0.413, 6.924, 18.401], [2.679, 8.891, 14.841], [9.976, 7.626, 12.358], [5.785, 8.122, 18.526], [3.77, 4.213, 16.89], [9.534, 10.441, 16.289], [3.927, 9.522, 13.867], [6.173, 9.779, 18.464], [5.346, 8.999, 14.581], [9.97, 1.277, 18.471], [10.345, 1.424, 16.297], [3.568, 2.012, 16.092], [5.171, 1.744, 21.289], [3.148, 8.455, 12.424], [9.297, 2.72, 16.236], [2.421, 9.248, 20.383], [1.14, 7.441, 13.731], [0.42, 1.381, 14.525], [9.928, 7.82, 15.99], [8.511, 9.526, 23.087], [7.39, 4.071, 18.988], [0.651, 1.005, 20.81], [5.044, 9.24, 20.768], [10.358, 5.9, 21.708], [10.464, 8.351, 17.499], [8.864, 6.635, 7.991], [3.532, 2.592, 23.09], [3.756, 0.708, 14.122], [6.848, 10.061, 16.969], [3.816, 4.244, 19.747]]}, "structure_after_r2SCAN": {"cell_angstrom": [10.5, 10.5, 32.0], "elements": "O Si O Si O O O Si Si Si Si O O O O O O O Si O O O O O O O O Si Si O O O Si Si Si Si O O O O O Si O Si Si O O Si O O O Si Si Si O O Si O O O O O O O O O O Si Si O O Si O O O Hf Hf O O O O Hf Hf O O Hf O O O Hf Hf O Hf O O O O O O Hf Hf Hf O Hf Hf O O O O O O O O O Hf Hf Hf O O O O Hf Hf O O O Hf O O Hf O Hf Hf O Hf O O O O Hf O O O O O O Tc O O O O O O O O O Tc Tc O O Tc Na O O O O Na O O Na Tc O O O Tc Na Na O O Na", "tags": "000111001000100001110011001000101100001100001110000111111100111110111110122111221122221221111121112222111211111111122221222222111121212122122222111111111111111111111111111111111111", "positions_angstrom": [[5.39, 8.342, 5.732], [2.246, 3.444, 5.816], [2.34, 6.485, 7.8], [3.621, 8.952, 10.935], [9.084, 5.201, 10.518], [9.417, 9.399, 10.41], [1.194, 2.421, 5.099], [0.856, 8.887, 6.315], [7.809, 4.352, 10.011], [4.861, 2.137, 6.431], [2.404, 6.354, 6.171], [0.125, 1.775, 7.424], [6.968, 10.351, 10.092], [1.341, 10.381, 5.877], [5.27, 7.155, 8.048], [6.27, 3.005, 6.443], [5.158, 4.375, 8.291], [3.051, 3.924, 9.628], [1.994, 1.182, 10.958], [7.472, 8.744, 12.044], [3.773, 2.955, 5.524], [7.704, 4.504, 8.326], [9.431, 10.0, 13.035], [4.074, 4.619, 11.959], [3.962, 6.274, 5.802], [1.108, 8.76, 7.912], [2.509, 8.035, 9.976], [6.443, 4.4, 7.296], [5.823, 9.786, 6.346], [7.312, 9.922, 5.757], [6.968, 0.897, 12.374], [1.628, 7.661, 5.576], [5.529, 4.0, 11.523], [7.655, 2.311, 12.116], [0.986, 2.712, 8.404], [5.941, 8.342, 8.904], [6.418, 5.698, 6.303], [5.719, 9.681, 7.975], [2.985, 10.459, 10.694], [0.693, 0.81, 11.794], [4.353, 1.982, 7.982], [0.433, 1.247, 5.92], [5.031, 0.62, 5.872], [8.786, 10.09, 6.31], [10.143, 0.924, 12.999], [4.994, 8.386, 10.176], [4.965, 9.796, 12.057], [1.553, 7.498, 8.814], [9.752, 8.802, 6.047], [9.444, 0.815, 5.458], [1.853, 4.984, 5.481], [2.73, 4.009, 11.223], [0.155, 5.146, 10.134], [6.527, 10.01, 11.679], [9.122, 2.199, 12.798], [2.577, 2.494, 11.758], [9.136, 8.76, 11.981], [5.175, 2.8, 10.43], [0.121, 3.906, 9.051], [8.699, 10.322, 7.925], [7.567, 8.151, 8.961], [6.477, 5.028, 10.664], [6.524, 3.389, 12.656], [0.32, 6.56, 9.324], [1.564, 1.704, 9.492], [2.088, 3.343, 7.415], [1.325, 4.875, 11.253], [8.246, 9.652, 9.356], [4.39, 3.196, 9.063], [7.946, 2.825, 10.556], [4.484, -0.264, 18.128], [5.295, 6.881, 6.446], [1.847, 5.802, 20.296], [7.416, 0.105, 26.567], [7.087, 8.855, 24.753], [1.67, 5.419, 22.297], [9.2, -0.271, 19.816], [4.681, 5.902, 15.525], [9.856, 0.11, 26.516], [4.559, 8.861, 24.557], [4.756, 5.665, 20.278], [4.712, 8.808, 22.47], [0.725, 3.605, 25.042], [2.165, 3.603, 26.569], [4.606, 7.109, 26.515], [8.561, 5.355, 26.142], [-0.071, 3.042, 20.391], [7.415, 3.605, 26.571], [1.838, 1.855, 24.754], [10.125, 1.908, 22.14], [3.629, 0.011, 20.145], [1.261, 1.482, 16.809], [3.462, 7.106, 19.949], [6.069, -0.064, 22.893], [2.166, 0.104, 26.568], [1.982, 5.522, 15.538], [1.236, 8.898, 17.151], [0.952, 7.283, 22.904], [7.088, 1.856, 24.755], [3.31, 5.354, 26.143], [3.311, 8.853, 26.142], [5.975, 3.606, 25.043], [0.514, 0.188, 22.936], [8.654, 4.941, 22.675], [1.111, 9.055, 21.829], [1.838, 8.855, 24.754], [3.308, 4.356, 22.169], [9.792, 8.779, 20.994], [8.398, 0.791, 21.382], [0.711, 3.573, 22.929], [7.123, 10.107, 19.28], [5.829, 3.476, 22.892], [8.431, 3.02, 22.509], [8.73, 4.496, 18.586], [6.571, 1.783, 22.002], [0.724, 0.105, 25.043], [8.561, 1.855, 26.144], [9.856, 3.61, 26.512], [9.81, 1.862, 24.558], [3.285, 6.47, 17.909], [7.416, 7.105, 26.568], [0.725, 7.105, 25.04], [8.561, 8.855, 26.143], [2.165, 7.103, 26.566], [9.809, 8.864, 24.556], [9.809, 5.364, 24.557], [5.128, 5.393, 22.201], [2.766, 1.547, 19.237], [9.093, 8.766, 18.168], [0.106, 4.949, 19.51], [1.838, 5.353, 24.754], [0.893, 1.972, 18.9], [5.975, 7.105, 25.042], [5.967, 4.752, 18.173], [5.974, 0.104, 25.042], [7.163, 5.487, 21.702], [7.088, 5.354, 24.756], [9.856, 7.11, 26.513], [3.454, 7.095, 22.062], [3.31, 1.854, 26.144], [4.56, 1.86, 24.56], [4.605, 3.609, 26.515], [4.606, 0.106, 26.514], [4.559, 5.363, 24.558], [6.844, 3.021, 20.197], [3.083, -0.431, 22.108], [3.395, 5.411, 16.48], [1.246, 3.859, 18.375], [5.882, 7.239, 22.976], [7.081, 2.382, 17.551], [0.171, 6.554, 18.151], [2.908, 8.166, 14.923], [9.953, 7.47, 12.226], [5.998, 7.822, 17.956], [3.672, 3.772, 16.91], [9.469, 10.064, 15.936], [4.014, 9.0, 13.938], [6.096, 9.497, 17.991], [5.518, 8.397, 14.335], [9.724, 0.963, 18.147], [10.145, 1.105, 16.14], [3.559, 1.398, 16.518], [4.956, 1.297, 20.923], [3.127, 8.314, 12.389], [9.028, 2.328, 15.921], [2.167, 8.822, 20.069], [0.966, 7.073, 13.755], [0.408, 1.186, 14.411], [9.89, 7.43, 15.671], [8.266, 9.094, 22.759], [7.167, 3.674, 18.623], [0.438, 0.599, 20.478], [4.809, 8.753, 20.402], [10.092, 5.456, 21.443], [10.331, 7.974, 17.206], [8.874, 6.591, 8.011], [3.282, 2.14, 22.748], [3.886, 0.122, 14.456], [6.696, 10.004, 16.52], [3.611, 3.774, 19.515]]}, "run_times": ["melt and quench of 2 cells with the learned potential PET-MAD, 64 runs (180 atoms): 3,535 to 6,091 s each on 4 vCPUs (AMD EPYC).", "r²SCAN relaxation, 128 runs (180 atoms): 208 to 1,401 s each on 16 vCPUs (AMD EPYC, Intel Xeon).", "HSE06 single point (180 atoms): 2,008 s on 16 vCPUs (AMD EPYC)."]}